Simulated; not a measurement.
{"formula": "BiFeO4", "space_group": "I4_1/a", "property": "refractive index and optical absorption", "method": {"name": "r²SCAN+U by independent particles, moved to HSE06's gap, without excitons, local fields, phonons or spin–orbit coupling", "program": "dft", "known_error": "We have no test on magnets, and in our tests on 54 other crystals with direct gaps over 1.2 eV, it missed the refractive index measured below the gap by 3% on average."}, "notes": ["Those differ slightly, which adds to the error of any difference between the runs, and can by itself fail a check.", "HSE06 can hold up moments and open a false gap in a compound that is really a metal, as many with one d electron or a mixed valence are.", "The onsets share the error of HSE06's gap. In our tests on 44 magnetic insulators of 3d metals, HSE06 missed the measured gap, mostly an edge of absorption, by 0.7 eV on average, and was usually too wide.", "The remaining notes are on the crystal's structure and ground state.", "In our tests on oxides, the gap in r²SCAN with a U missed measured ones by 0.5 eV on average, and was about as often too wide as too narrow.", "r²SCAN+U can choose the wrong magnetic order, or give one to a crystal that really has none."], "caution": "Some of these results are doubtful; see the notes after them.", "structure": {"origin_choice": 2, "cell": {"a": 5.026, "c": 10.91}, "sites": [["Bi", "4a", 0, 0.25, 0.125], ["Fe", "4b", 0, 0.25, 0.625], ["O", "16f", 0.2024, 0.014, 0.2911]], "relaxed_in": "r²SCAN+U (U = 2.5 eV on Fe)", "starting_structure": "a calculated one from the Alexandria database"}, "values": {"refractive_index_at_long_wavelengths": 2.9, "electronic_permittivity": 8.4, "refractive_index_at_589_nm": 3.24, "refractive_index_at_589_nm_by_polarisation": {"across c": 3.46, "along c": 2.76}, "birefringence_at_long_wavelengths": 0.04, "birefringence_at_589_nm": 0.701, "abbe_number": null, "onset_of_direct_absorption_at_1_per_μm_eV": 1.03, "onset_above_band_gap_eV": 0.04, "onset_of_direct_absorption_at_10_per_μm_eV": 1.83, "direct_absorption_at_589_nm_per_μm": 15, "efficiency_of_an_ideal_solar_cell_0.5_μm_thick_by_direct_absorption_percent": 29.8}, "ground_state": {"method": "r²SCAN+U", "program": "dft", "energy_above_hull_meV_per_atom": 126, "magnetic_order": "antiferromagnetic"}, "notes_on_the_results": {"notes": ["Every transition is moved up by 0.76 eV, which makes the least direct gap 1.02 eV, as in HSE06. The band gap in HSE06 is 0.99 eV, and without phonons nothing is absorbed between the two.", "The transition across r²SCAN+U's least direct gap, at Γ, is weak: its Kane energy 2|p|²/m is 0.74 eV, as a mean over polarisations (0.00 across c and 2.2 along c). The first transition at that point whose mean Kane energy is 1 eV or more lies 0.31 eV higher.", "Some polarisation reaches 1 per μm at 1.02 eV, and at 1.33 eV all of them do, a spread of 0.31 eV. By axis, it is first reached at 1.33 eV across c and 1.02 eV along c.", "Up to 8 eV, the mean ε₂, smoothed, has peaks of 7.9 at 2.4 eV, 6.0 at 3.3 eV, 6.2 at 5.2 eV and 4.8 at 6.7 eV.", "Light of 589 nm lies above the direct gap, so the index there is the real part of a complex one, which we haven't tested and which can change fast with the wavelength. The mean index doesn't rise from 656 nm to 486, where it is 3.17 and 2.58, so it has no Abbe number.", "Sunlight (AM1.5G) offers 48.6 mA/cm² above the band gap of 0.99 eV, of which a film 500 nm thick on a mirror, with no reflection at its front, absorbs 46.1. With only the radiative loss of a perfect absorber with that gap, a film's efficiency would be 29.8%. That is as uncertain as the absorption near the edge.", "The shift exceeds the gap that it corrects, so the strength of the absorption near the edge is uncertain. Where that absorption is strong, the index is uncertain too, even at long wavelengths. In a magnet one shift for all transitions is crude, and those within an ion's own shell, which colour many such crystals, are missing. If p, d or f levels of Bi form a band edge, spin–orbit coupling mixes them, which can brighten a weak or forbidden transition, though not one that parity forbids, and can shrink the spread between polarisations.", "The remaining notes are on the crystal's structure and ground state.", "Another structure of this formula, one built by analogy with a form of FeSbO₄, in space group Cmmm, lies 85 meV per atom below the crystal."]}, "run_times": {"this_property": ["HSE06 single point with band energies (12 atoms, 4×4×4 k-mesh, bands at 2 k-points, spin-polarised): 51 s on 16 vCPUs (AMD EPYC).", "PBEsol+U single point, 2 runs (12 atoms, 16 k-points, spin-polarised): 6 to 7 s each on 4 vCPUs (AMD EPYC).", "PBEsol+U search for the lowest filling of the orbitals (12 atoms, 16 k-points, spin-polarised, light settings): 5 s on 4 vCPUs (AMD EPYC).", "HSE06 single point with band energies (12 atoms, 4×4×4 k-mesh, bands at 2 k-points, spin-polarised): 1.7 min on 16 vCPUs (AMD EPYC).", "r²SCAN+U single point with independent-particle optics, 2 runs (12 atoms, 288 k-points, spin-polarised): 64 s (1 k-point for the optics, 25 empty bands) and 17 min (43 empty bands) on 4 vCPUs (AMD EPYC).", "Together these used 1.9 vCPU-hours."]}}